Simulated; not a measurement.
{"formula": "V3O2F6", "space_group": "P-1", "property": "band gap", "method": {"name": "HSE06, without phonons or spin–orbit coupling", "program": "dft", "known_error": "In our tests on seven magnetic oxides of Ti or V, HSE06's gap was 0.9 to 2.2 eV wider than the measured one."}, "notes": ["The least direct gap is taken within one spin.", "HSE06 can hold up moments and open a false gap in a compound that is really a metal, as many with one d electron or a mixed valence are.", "Coordinates of k are in the reciprocal axes of the conventional cell.", "The remaining notes are on the crystal's structure and ground state.", "r²SCAN+U can choose the wrong magnetic order, or give one to a crystal that really has none."], "values": {"band_gap_eV": 2.15, "gap_type": "indirect", "valence_top_at": "zone-boundary point k = (0, 0.5, 0.5)", "conduction_bottom_at": "zone-boundary point k = (0.5, 0.5, 0.5)", "least_direct_gap_eV": 2.25, "least_direct_gap_at": "zone-boundary point k = (0.5, −0.5, 0)", "sizes_of_the_largest_moments_within_atomic_spheres_μB": {"V": 1.56}}, "structure": {"cell": {"a": 4.663, "b": 5.412, "c": 10.187, "alpha": 83.27, "beta": 89.55, "gamma": 90.01}, "sites": [["V", "1a", 0, 0, 0], ["V", "1f", 0.5, 0, 0.5], ["V", "2i", 0.0152, 0.762, 0.743], ["V", "2i", 0.4748, 0.7724, 0.247], ["O", "2i", 0.1988, 0.96, 0.1773], ["O", "2i", 0.3162, 0.979, 0.6761], ["F", "2i", 0.1616, 0.7223, 0.9237], ["F", "2i", 0.1836, 0.2006, 0.4239], ["F", "2i", 0.2274, 0.4676, 0.6974], ["F", "2i", 0.2902, 0.4695, 0.194], ["F", "2i", 0.312, 0.1951, 0.9217], ["F", "2i", 0.323, 0.7146, 0.421]], "relaxed_in": "r²SCAN+U (U = 1 eV on V)", "starting_structure": "a calculated one from the Materials Project"}, "ground_state": {"method": "r²SCAN+U", "program": "dft", "energy_above_hull_meV_per_atom": 25, "band_gap_eV": 0.86, "magnetic_order": "ferromagnetic"}, "notes_on_the_results": {"notes": ["Both edges belong to the majority spin."]}, "run_times": {"this_property": ["HSE06 single point with band energies (22 atoms, 32 k-points, bands at 8 k-points, spin-polarised): 2.5 min on 16 vCPUs (AMD EPYC)."]}}